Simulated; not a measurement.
{"formula": "Gd2Cu2O2TeSe", "space_group": "P4mm", "property": "magnetic ground state among collinear orders", "method": {"name": "r²SCAN", "program": "dft", "known_error": "On compounds whose moments are Gd's in our tests, it told rightly whether a magnet has a net moment or is an antiferromagnet in 74 of 88, and gave a net moment to 14 of the 68 antiferromagnets. Its competing phases and elements may have used any of our builds. Put on one zero, their energies agreed within 0.13 meV per atom in nine of ten, but about one magnetic run in fifty ended in another state."}, "notes": ["The moments are spins alone, and a site's is that within a sphere whose radius is about 0.4 of its atom's shortest bond.", "A label such as Gd1 counts that element's sites, in the structure's order.", "The values with spin–orbit coupling rest on a further run, with no atom moved and the spins started along c. All the others leave it out.", "The gap in r²SCAN is typically 20 to 30% too narrow, by our tests.", "With spin–orbit coupling a gap in r²SCAN is usually too narrow, so it needn't be nearer the real one than the gap without."], "caution": "Some of these results are doubtful; see the notes after them.", "values": {"magnetic_order": "ferrimagnetic", "kind_of_order_is_decided_in_this_method": false, "net_moment_μB_per_formula_unit": 0.0, "site_moments_μB": {"Gd1": 6.85, "Gd2": -6.85}, "with_spin_orbit": {"sizes_of_spin_moments_μB": {"Gd": 6.82}}, "without_it_on_the_same_k_points": {"sizes_of_spin_moments_μB": {"Gd": 6.85}}, "list_of_orders": [{"order": "spins opposed in all of the Gd1–Gd2 pairs at 3.60 Å, none of the Gd1–Gd1 pairs at 3.97 Å and none of the Gd1–Gd2 pairs at 7.35 Å", "energy_meV_per_magnetic_atom": -4.7}, {"order": "the ground state's order (spins opposed in all of the Gd1–Gd2 pairs at 3.60 Å, none of the Gd1–Gd1 pairs at 3.97 Å and all of the Gd1–Gd2 pairs at 7.35 Å)", "energy_meV_per_magnetic_atom": -4.7}, {"order": "spins opposed in half of the Gd1–Gd2 pairs at 3.60 Å, all of the Gd1–Gd1 pairs at 3.97 Å and half of the Gd1–Gd2 pairs at 7.35 Å", "energy_meV_per_magnetic_atom": -4.3}, {"order": "parallel spins", "energy_meV_per_magnetic_atom": 0}]}, "structure": {"cell": {"a": 3.966, "c": 9.062}, "sites": [["Gd", "1a", 0, 0, 0], ["Gd", "1b", 0.5, 0.5, 0.2498], ["Cu", "2c", 0.5, 0, 0.6534], ["O", "2c", 0.5, 0, 0.1254], ["Te", "1a", 0, 0, 0.4578], ["Se", "1b", 0.5, 0.5, 0.8194]], "relaxed_in": "r²SCAN", "starting_structure": "a calculated one from the Open Quantum Materials Database"}, "ground_state": {"method": "r²SCAN", "program": "dft", "energy_above_hull_meV_per_atom": 49}, "notes_on_the_results": {"notes": ["By their coarse meshes of k-points, the list's energies can be several meV off.", "The magnetic order is undecided, since the lowest states are too close to rank with confidence. One of them has a net moment of 7.0 μB per formula unit, and the values are for another. Its opposed Gd moments are equal, as in an antiferromagnet, and it counts as ferrimagnetic only because no symmetry relates their sites. Spins are opposed in all of the Gd1–Gd2 pairs at 3.60 Å and in none of the Gd1–Gd1 pairs at 3.97 Å.", "No state is clearly lower than this one, of those found from eight collinear starts. The list's distances and energies, per Gd, are from rougher runs with fewer k-points, on the structure relaxed from parallel spins. With the full k-points, and relaxed only where that promised a gain, this state lies 4.7 meV per Gd below parallel spins. Relaxing this order promised next to no gain, so its structure is the one to which the parallel start relaxed. The list leaves out further states, from −3.5 up."]}}